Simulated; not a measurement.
{"material": "amorphous SiO₂/largely crystalline HfO₂ with an oxide layer of 75% Al and 25% Sn", "family": "dipole layers between amorphous silica and largely crystalline hafnia", "design": {"dopant": "Sn", "codopant": "Al", "share": 75}, "added_cations_1e14_per_cm2": {"Al": 5.44, "Sn": 1.81}, "method": "Learned potentials made this structure. NEP89 quenched the two films, and PET-MAD relaxed them, and then, with every mass set to 25 u, melted the middle of the stack at 5000 K, held it at 3200 K for 4.5 ps, cooled it to 1400 K in 9 ps and then to 100 K, and relaxed it. r²SCAN at 500 eV (PAW, Γ point, dipole correction) then relaxed it for up to 12 steps, towards 0.12 eV/Å. Atoms tagged 0 stayed where the potentials put them, and those tagged 2 moved as one body. The undoped stacks' and crystalline oxides' values were calculated beforehand in the DFT code, with the same PAW files. A threshold shift is the vacuum step of a blank, which is the same stack with a layer of HfO₂, less this stack's.", "check_against_measurements": "This method missed its check: for six elements, differences between mean shifts were 0.32 V off, where 0.25 was allowed and predicting no change gives 0.44. That supports a large change's direction, and not its size. The other quantities are unchecked. Measured with Al alone, in other stacks: +40 mV for each 10¹⁴/cm² (Suarez-Segovia et al., IEEE Electron Device Letters), and +0.12 V for 0.56 nm of its oxide (Zheng et al., IEEE Transactions on Electron Devices, 2022). No measured shift was compared for Sn.", "limits": "There is no silicon channel, gate metal or fixed charge, and the layer was put at the interface by hand. The potentials have no explicit long-range electrostatics. PET-MAD's energies favour large dipoles more than r²SCAN's do, so it probably exaggerates differences between layers. The slab's free faces can set its gap. The melt's height is fixed by an assumed volume for each oxide, which the added thickness mostly repeats.", "note": "This is one small glass. Its step scatters from glass to glass by 0.6 to 1.2 V, depending on the layer, so only the mean of many is a prediction. A state's shares are as the DFT code divides it among the atoms, and another division would give other shares.", "zero_of_the_shifts": "The blank only adds HfO₂ to HfO₂, which should shift nothing, yet its vacuum step lies 0.26 ± 0.05 V from that of the stack with no layer, for an unknown cause. So the zero of these shifts is unsure by about that much, and those from the blank were mostly more negative than the measured ones. This layer's mean shift is negative from the blank and positive from the stack with no layer, so the calculation doesn't show which way it moves a threshold.", "threshold_shift_of_all_cells_V": {"mean": -0.05, "standard_error": 0.076, "cells": 117, "mean_from_the_stack_with_no_layer": 0.253}, "r2SCAN": {"vacuum_step_hafnia_less_silica_eV": -1.307, "slab_gap_eV": 3.978, "highest_filled_state_shares": {"O": 0.94, "Si": 0.0, "Hf": 0.04, "Al": 0.02, "Sn": 0.0}, "lowest_empty_state_shares": {"O": 0.53, "Si": 0.01, "Hf": 0.23, "Al": 0.02, "Sn": 0.21}, "threshold_shift_V": -1.079, "largest_force_left_eV_per_angstrom": 0.054, "dopants": {"Al": {"effective_coordination_number": 4.0, "oxygen_bond_angstrom": 1.769, "share_of_its_oxygens_on_Si": 0.42, "share_of_its_oxygens_on_Hf": 0.54}, "Sn": {"effective_coordination_number": 4.58, "oxygen_bond_angstrom": 2.003, "share_of_its_oxygens_on_Si": 0.1, "share_of_its_oxygens_on_Hf": 0.8}}, "Si_O_Si_bridges": 42, "oxygens_on_one_Si": 12, "O_O_bonds": 0}, "structure_from_the_learned_potentials": {"cell_angstrom": [10.5, 10.5, 29.0], "elements": "O Si Si Si O O O Si O O O Si Si O Si O Si Si Si O Si O O Si O O O Si Si O O O O O Si O O Si O O Si O O O O Si O O Si O O O O Si O Si O O O Si Si O O Si O O O O O O O O Hf O O Hf O O O O Hf O O Hf Hf O Hf O O O Hf O Hf O O O O O Hf O Hf O O O Hf O O Hf O O Hf Hf O O Hf O O O O Hf Hf O O O O Hf O Hf O O Hf O O O Hf O O O Hf O Hf O O Hf O O O O O O O Al Al Al Sn Sn O O Al O O O O Al Al", "tags": "111000111110010001101110010110011100010110000011001010110000011100100001212122111212211222111112212121112212111121222211221111222212112222221121111111111111111111111", "positions_angstrom": [[2.096, 5.206, 10.812], [3.128, 4.054, 11.224], [6.735, 6.995, 9.288], [1.159, 3.825, 6.11], [6.919, 7.622, 6.126], [6.469, 1.469, 6.347], [10.03, 4.382, 10.096], [7.763, 3.247, 12.133], [10.1, 0.376, 14.627], [6.958, 0.068, 11.076], [4.244, 10.331, 11.237], [8.874, 3.632, 6.436], [10.361, 4.846, 8.611], [5.102, 4.409, 14.907], [3.841, 4.795, 5.914], [1.033, 4.197, 7.697], [7.846, 0.888, 7.025], [8.002, 0.945, 10.187], [3.158, 9.599, 10.293], [4.77, 3.497, 5.515], [9.149, 5.516, 10.878], [8.3, 2.209, 13.291], [1.085, 8.811, 15.265], [8.081, 8.376, 7.01], [1.217, 0.791, 8.347], [7.75, 2.485, 10.712], [1.856, 8.238, 7.528], [0.788, 9.789, 13.995], [0.409, 0.018, 9.519], [8.982, 2.022, 6.729], [10.392, 9.069, 8.979], [8.534, 4.658, 12.108], [5.91, 7.398, 10.623], [5.804, 6.297, 13.1], [2.26, 1.358, 7.244], [3.602, 4.779, 7.513], [3.718, 9.927, 8.737], [6.352, 7.538, 12.206], [2.317, 4.683, 5.322], [5.637, 1.015, 13.257], [5.24, 4.818, 13.357], [7.567, 8.204, 8.569], [1.594, 2.268, 6.095], [10.159, 4.002, 5.484], [4.715, 6.122, 5.592], [6.066, 3.047, 6.398], [2.07, 6.92, 13.092], [5.747, 8.917, 12.764], [0.318, 7.854, 8.003], [0.245, 6.421, 8.777], [1.693, 0.015, 10.626], [8.157, 9.908, 6.468], [2.624, 2.566, 11.487], [4.162, 3.597, 8.455], [10.246, 6.622, 11.472], [5.651, 10.397, 12.108], [7.372, 3.883, 5.874], [3.384, 2.216, 8.056], [7.768, 0.681, 8.61], [3.17, 9.232, 7.361], [5.41, 7.195, 6.602], [4.216, 3.948, 10.001], [7.933, 6.007, 9.881], [9.861, 1.883, 13.842], [5.585, 6.609, 8.117], [2.811, 0.039, 6.468], [3.901, 4.564, 12.556], [9.612, 7.793, 6.882], [8.996, 4.578, 7.758], [4.389, 8.449, 6.67], [5.712, 3.369, 7.97], [9.264, 7.594, 17.78], [4.238, 0.006, 23.25], [4.365, 4.382, 18.247], [5.71, 0.007, 21.865], [5.806, 4.484, 16.895], [2.945, 8.764, 23.622], [8.23, 7.005, 21.67], [1.642, 3.439, 18.09], [1.289, 7.234, 18.272], [3.291, 0.085, 19.521], [8.233, 3.506, 21.672], [9.664, 5.19, 19.303], [4.238, 3.506, 23.252], [6.822, 5.259, 22.156], [6.965, 3.366, 18.165], [8.497, 6.781, 16.14], [5.705, 7.008, 21.863], [0.139, 1.756, 23.673], [0.138, 8.758, 23.675], [6.38, 2.268, 14.693], [10.194, 10.213, 17.915], [8.431, 3.463, 19.505], [7.151, 1.633, 20.017], [2.122, 5.316, 19.895], [2.984, 0.007, 21.664], [5.386, 8.755, 23.678], [4.422, 1.862, 19.468], [9.49, 3.506, 23.253], [6.319, 3.633, 12.825], [1.571, 5.261, 22.151], [1.901, 1.772, 20.064], [6.929, 6.143, 17.139], [1.851, 5.658, 16.212], [1.575, 1.758, 22.149], [0.454, 7.01, 21.86], [4.45, 7.238, 18.278], [6.825, 1.756, 22.158], [9.731, 5.189, 16.587], [1.701, 8.984, 19.909], [5.984, 1.452, 18.21], [8.319, 6.872, 19.557], [5.71, 3.508, 21.866], [7.213, 5.255, 20.069], [1.574, 8.759, 22.148], [0.459, 0.008, 21.859], [0.136, 5.258, 23.675], [5.383, 5.258, 23.678], [8.074, 8.618, 15.516], [0.681, 1.622, 18.401], [9.488, 7.007, 23.252], [8.236, 0.0, 21.672], [9.527, 8.692, 19.996], [6.93, 8.452, 19.795], [5.385, 2.271, 16.45], [0.782, 5.292, 17.905], [2.982, 3.509, 21.668], [9.492, 0.004, 23.252], [8.196, 5.259, 23.626], [8.199, 1.759, 23.627], [8.775, 10.213, 16.294], [2.942, 5.263, 23.622], [4.996, 10.167, 18.252], [7.672, 1.087, 15.542], [6.823, 8.757, 22.156], [2.978, 7.016, 21.666], [0.457, 3.509, 21.86], [2.946, 1.76, 23.621], [4.235, 7.009, 23.251], [5.386, 1.756, 23.678], [3.146, 3.503, 19.488], [7.599, 0.088, 17.955], [8.196, 8.756, 23.628], [2.951, 7.257, 19.53], [9.792, 6.729, 14.389], [2.018, 0.128, 13.413], [7.934, 7.546, 12.32], [9.518, 2.752, 17.683], [9.629, 0.652, 10.273], [10.199, 2.937, 14.97], [2.188, 0.417, 17.932], [0.289, 8.655, 18.712], [9.134, 3.578, 16.167], [1.756, 1.242, 12.092], [8.605, 10.496, 19.682], [1.297, 6.852, 14.834], [10.48, 9.025, 12.83], [4.18, 8.813, 20.195], [5.382, 8.575, 18.928], [2.597, 8.119, 10.56], [9.742, 1.66, 19.892], [0.202, 1.878, 12.512], [7.513, 3.849, 15.558], [1.725, 6.786, 11.405], [9.542, 7.59, 12.847]]}, "structure_after_r2SCAN": {"cell_angstrom": [10.5, 10.5, 29.0], "elements": "O Si Si Si O O O Si O O O Si Si O Si O Si Si Si O Si O O Si O O O Si Si O O O O O Si O O Si O O Si O O O O Si O O Si O O O O Si O Si O O O Si Si O O Si O O O O O O O O Hf O O Hf O O O O Hf O O Hf Hf O Hf O O O Hf O Hf O O O O O Hf O Hf O O O Hf O O Hf O O Hf Hf O O Hf O O O O Hf Hf O O O O Hf O Hf O O Hf O O O Hf O O O Hf O Hf O O Hf O O O O O O O Al Al Al Sn Sn O O Al O O O O Al Al", "tags": "111000111110010001101110010110011100010110000011001010110000011100100001212122111212211222111112212121112212111121222211221111222212112222221121111111111111111111111", "positions_angstrom": [[2.089, 5.188, 10.799], [3.155, 4.077, 11.233], [6.73, 6.995, 9.274], [1.159, 3.825, 6.11], [6.919, 7.622, 6.126], [6.469, 1.469, 6.347], [10.023, 4.377, 10.091], [7.76, 3.27, 12.097], [10.082, 0.386, 14.549], [6.96, 0.088, 11.066], [4.238, 10.325, 11.233], [8.874, 3.632, 6.436], [10.361, 4.846, 8.611], [5.118, 4.552, 14.896], [3.841, 4.795, 5.914], [1.033, 4.197, 7.697], [7.846, 0.888, 7.025], [8.006, 0.962, 10.176], [3.158, 9.595, 10.281], [4.77, 3.497, 5.515], [9.145, 5.527, 10.854], [8.308, 2.2, 13.221], [1.012, 8.788, 15.202], [8.081, 8.376, 7.01], [1.217, 0.791, 8.347], [7.746, 2.511, 10.674], [1.856, 8.238, 7.528], [0.787, 9.801, 13.943], [0.41, 0.02, 9.52], [8.982, 2.022, 6.729], [10.392, 9.069, 8.979], [8.534, 4.679, 12.095], [5.89, 7.413, 10.596], [5.926, 6.325, 13.077], [2.26, 1.358, 7.244], [3.602, 4.779, 7.513], [3.718, 9.927, 8.737], [6.387, 7.577, 12.154], [2.317, 4.683, 5.322], [5.625, 1.03, 13.219], [5.284, 4.879, 13.337], [7.567, 8.204, 8.569], [1.594, 2.268, 6.095], [10.159, 4.002, 5.484], [4.715, 6.122, 5.592], [6.066, 3.047, 6.398], [2.072, 6.978, 13.032], [5.765, 8.932, 12.747], [0.318, 7.854, 8.003], [0.245, 6.421, 8.777], [1.708, 0.02, 10.618], [8.157, 9.908, 6.468], [2.689, 2.59, 11.563], [4.162, 3.597, 8.455], [10.261, 6.633, 11.409], [5.653, 10.404, 12.082], [7.372, 3.883, 5.874], [3.384, 2.216, 8.056], [7.768, 0.681, 8.61], [3.17, 9.232, 7.361], [5.41, 7.195, 6.602], [4.223, 3.942, 10.0], [7.916, 5.992, 9.863], [9.875, 1.878, 13.742], [5.585, 6.609, 8.117], [2.811, 0.039, 6.468], [3.949, 4.673, 12.516], [9.612, 7.793, 6.882], [8.996, 4.578, 7.758], [4.389, 8.449, 6.67], [5.712, 3.369, 7.97], [9.26, 7.712, 17.464], [4.225, -0.079, 23.017], [4.46, 4.387, 18.225], [5.697, -0.078, 21.632], [5.848, 4.519, 16.852], [2.932, 8.678, 23.389], [8.217, 6.92, 21.437], [1.761, 3.345, 17.853], [1.241, 7.129, 18.052], [3.284, 0.003, 19.278], [8.22, 3.421, 21.438], [9.654, 5.196, 19.078], [4.225, 3.421, 23.019], [6.809, 5.174, 21.923], [7.02, 3.28, 17.973], [8.468, 6.781, 15.935], [5.692, 6.922, 21.629], [0.126, 1.671, 23.44], [0.125, 8.672, 23.442], [6.392, 2.264, 14.638], [10.2, 10.196, 17.715], [8.464, 3.44, 19.314], [7.17, 1.555, 19.797], [2.097, 5.226, 19.662], [2.972, -0.078, 21.431], [5.373, 8.67, 23.445], [4.44, 1.775, 19.256], [9.477, 3.421, 23.02], [6.318, 3.65, 12.8], [1.558, 5.176, 21.918], [1.906, 1.677, 19.834], [7.074, 6.148, 17.246], [1.886, 5.566, 16.034], [1.562, 1.673, 21.916], [0.441, 6.924, 21.627], [4.418, 7.173, 18.013], [6.812, 1.671, 21.925], [9.752, 5.25, 16.383], [1.678, 8.909, 19.644], [6.008, 1.372, 18.022], [8.233, 6.805, 19.251], [5.697, 3.422, 21.632], [7.21, 5.158, 19.853], [1.561, 8.674, 21.915], [0.446, -0.077, 21.626], [0.124, 5.173, 23.442], [5.37, 5.173, 23.445], [7.99, 8.581, 15.227], [0.724, 1.576, 18.169], [9.475, 6.922, 23.019], [8.223, -0.085, 21.439], [9.502, 8.61, 19.751], [6.871, 8.351, 19.58], [5.354, 2.324, 16.334], [0.801, 5.156, 17.721], [2.97, 3.424, 21.435], [9.48, -0.081, 23.018], [8.183, 5.174, 23.393], [8.186, 1.674, 23.394], [8.741, 10.094, 16.135], [2.93, 5.178, 23.388], [4.994, 10.096, 18.024], [7.66, 1.069, 15.501], [6.81, 8.672, 21.922], [2.965, 6.931, 21.433], [0.444, 3.424, 21.627], [2.933, 1.674, 23.388], [4.222, 6.923, 23.018], [5.374, 1.671, 23.445], [3.183, 3.418, 19.307], [7.595, -0.048, 17.798], [8.183, 8.671, 23.395], [2.924, 7.173, 19.283], [9.797, 6.744, 14.236], [2.037, 0.148, 13.426], [7.969, 7.631, 12.175], [9.635, 2.877, 17.525], [9.628, 0.663, 10.257], [10.223, 2.964, 14.831], [2.21, 0.366, 17.676], [0.255, 8.574, 18.452], [9.16, 3.632, 16.006], [1.805, 1.243, 12.084], [8.663, 10.446, 19.479], [1.272, 6.831, 14.752], [10.495, 9.088, 12.736], [4.145, 8.724, 19.951], [5.352, 8.497, 18.69], [2.59, 8.115, 10.517], [9.766, 1.611, 19.668], [0.221, 1.851, 12.419], [7.53, 3.896, 15.435], [1.728, 6.781, 11.352], [9.561, 7.655, 12.732]]}, "run_times": ["melt and quench of 2 cells with the learned potential PET-MAD, 64 runs (165 atoms): 2,051 to 6,573 s each on 4 vCPUs (AMD EPYC, Intel Xeon).", "r²SCAN relaxation, 127 runs (165 atoms): 98 to 1,062 s each on 16 vCPUs (AMD EPYC, Intel Xeon).", "HSE06 single point, 3 runs (165 atoms): 389 to 684 s each on 16 vCPUs (AMD EPYC)."]}